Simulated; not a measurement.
{"formula": "Cs2CoU3O12", "space_group": "R-3m", "property": "relaxed structure and formation energy", "method": {"name": "r²SCAN+U (U = 2.3 eV on Co and 1 eV on uranium)", "program": "dft", "known_error": "On oxides and halides of Ce and uranium in our tests, it missed measured formation enthalpies by 0.04 eV per atom on average."}, "notes": ["A learned potential took the relaxation's first steps, and DFT finished it. No distortion of lower symmetry was looked for, except any that an order of spins or orbitals brings, so the crystal may be unstable against one.", "The values with spin–orbit coupling rest on a further run, with no atom moved and the spins started along c. All the others leave it out.", "The hull is built from a list of measured and predicted phases of these elements, in the same method. Most of those were relaxed by a learned potential and then loosely by DFT, which in a few left the potential's cell as it was.", "The energies of the metals with a U, and of O₂, F₂ and Cl₂, each have a shift that is fitted to measured formation enthalpies.", "A label such as O1 counts that element's sites, in the structure's order.", "The formation energy is relative to bcc Cs, Co's fitted energy, uranium's fitted energy and O₂'s fitted energy.", "Our list of phases has no other structure of this formula, so none was compared.", "Uranium has no stable isotope, so this crystal is radioactive.", "Its gap is called direct or indirect in the zone of the magnetic cell, which is twice as large as the crystal's primitive cell and folds its bands.", "The formation energy isn't corrected for spin–orbit coupling.", "In our tests on oxides, the gap in r²SCAN with a U missed measured ones by 0.5 eV on average, and was about as often too wide as too narrow.", "With spin–orbit coupling a gap in r²SCAN+U is usually too narrow, so it needn't be nearer the real one than the gap without.", "r²SCAN+U can choose the wrong magnetic order, or give one to a crystal that really has none."], "caution": "Some of these results are doubtful; see the notes after them.", "structure": {"cell": {"a": 7.841, "c": 17.358}, "sites": [["Cs", "6c", 0, 0, 0.372], ["Co", "3a", 0, 0, 0], ["U", "9d", 0.5, 0, 0.5], ["O", "18h", 0.1139, 0.8861, 0.9399], ["O", "18h", 0.1272, 0.8728, 0.1991]], "relaxed_in": "r²SCAN+U (U = 2.3 eV on Co and 1 eV on uranium)", "before_relaxation": {"source": "a calculated one from the Alexandria database", "space_group": "R-3m", "cell": {"a": 7.888, "c": 17.558}, "sites": [["Cs", "6c", 0, 0, 0.3719], ["Co", "3a", 0, 0, 0], ["U", "9d", 0.5, 0, 0.5], ["O", "18h", 0.1143, 0.8857, 0.9395], ["O", "18h", 0.1269, 0.8731, 0.1986]]}}, "values": {"formation_energy_eV_per_atom": -2.645, "energy_above_hull_meV_per_atom": 65, "band_gap_eV": 1.36, "gap_is_direct": false, "least_direct_gap_eV": 1.41, "density_g_per_cm3": 6.64, "volume_Å3_per_atom": 17.11, "magnetic_order": "antiferromagnetic", "kind_of_order_is_decided_in_this_method": true, "net_moment_μB_per_formula_unit": 0.0, "band_gap_with_spin_orbit_eV": 1.02, "dimensions_of_bonding": 3, "is_polar": false, "nearest_neighbours_Å": {"Co–O": 1.87, "U–O": 1.98, "Cs–O": 3.25}, "neighbours": {"Cs": "9 O (3 at 3.25, 3 at 3.44 and 3 at 3.46 Å) [9 more O at 3.95 to 4.00 Å]", "Co": "6 O at 1.87 Å [CoO₆ octahedron]", "U": "6 O (2 at 1.98 and 4 at 2.12 Å) [UO₆ octahedron]", "O1": "1 Co at 1.87 Å, 1 U at 1.98 Å and 1 Cs at 3.44 Å", "O2": "2 U at 2.12 Å (135° apart) and 2 Cs at 3.25 and 3.46 Å"}, "shortest_distances_of_other_pairs_Å": {"Co–U": 3.67, "U–U": 3.92}, "lowest_mixture_of_other_formulas": [{"formula": "Cs4U5O17", "space_group": "Pbcn", "share_of_atoms": 0.722, "formation_energy_eV_per_atom": -3.033}, {"formula": "Co3O4", "space_group": "Fd-3m", "share_of_atoms": 0.13, "formation_energy_eV_per_atom": -1.309, "structure_is_from": "the Materials Project"}, {"formula": "UO3", "space_group": "I4/mmm", "share_of_atoms": 0.111, "formation_energy_eV_per_atom": -3.15, "structure_is_from": "our own calculations"}, {"formula": "O2", "share_of_atoms": 0.037}], "energy_above_that_mixture_meV_per_atom": 65}, "notes_on_the_results": {"notes": ["Through its 6 O, Co shares corners with 6 U. Through its 6 O, U shares corners with 2 Co and 4 U (U–O–U 135°). That count leaves out Cs.", "The spins lie 7.3 Å or more apart and hardly couple, so they would be paramagnetic at all but the lowest temperatures.", "Occupations of the d and f shells' natural orbitals, out of 1 for each spin, with U = 2.3 eV on Co and 1 eV on uranium: Co, majority 0.99 × 3, 0.54 × 2 and minority 0.99 × 2, 0.39 × 2, 0.19; U, 0.33, 0.26, 0.25, 0.17, 0.14, 0.11, 0.00 in both spins.", "The electrons with a U may settle in several states, and this is the lowest that a search found in this cell.", "Its band edges weren't searched for again with spin–orbit coupling, so its gap with that may be too wide."]}, "run_times": {"relaxation_and_ground_state": ["The learned potential PET-OMat, first guess at the structure, which DFT may not use (18 atoms): 7 s on 4 vCPUs (Intel Xeon).", "r²SCAN+U single point, 12 runs: from 22 s (18 atoms, 3×3×3 k-mesh, light settings) to 2.0 min (36 atoms, 16 k-points, spin-polarised, light settings) on 4 vCPUs (Intel Xeon), summing to 15 min.", "r²SCAN+U single point, 10 runs: from 15 s (36 atoms, 12 k-points, spin-polarised, light settings) to 2.1 min (36 atoms, 75 k-points, spin-polarised) on 16 vCPUs, summing to 11 min.", "r²SCAN+U search for the lowest filling of the orbitals, 2 runs (spin-polarised, light settings): 2.5 min (36 atoms, 4 k-points) and 16 min (18 atoms, 2×2×2 k-mesh) on 4 vCPUs (Intel Xeon).", "r²SCAN+U relaxation, 4 runs (18 atoms): from 18 s (5×5×5 k-mesh, 4 steps) to 5.0 min (4×4×4 k-mesh, spin-polarised, 11 steps) on 16 vCPUs, summing to 6.7 min.", "r²SCAN+U relaxation (18 atoms, 3×3×3 k-mesh, 6 steps): 1.9 min on 4 vCPUs (Intel Xeon).", "r²SCAN+U single point with band energies, 3 runs (36 atoms, spin-polarised): from 88 s (12 k-points, bands at 13 k-points) to 4.3 min (75 k-points, bands at 69 k-points) on 16 vCPUs, summing to 7.4 min.", "r²SCAN+U+SOC single point with band energies (36 atoms, 12 k-points, bands at 13 k-points): 4.7 min on 16 vCPUs (AMD EPYC).", "Together these used 10 vCPU-hours."]}}